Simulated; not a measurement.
{"defect": "a vacancy of O", "passivant": "N", "place": "1.0 Å into the amorphous Al₂O₃ from interface 1, the upper As-terminated (001) face of In₀.₅Ga₀.₅As under Al₂O₃", "stack": "Al₂O₃ on As-terminated In₀.₅Ga₀.₅As(001)", "series": ["the passivants of one O vacancy (at O246, a vacancy of O) in a stack of Al₂O₃ on As-terminated In₀.₅Ga₀.₅As(001), by the passivant"], "model": "The clean cell has 247 atoms and is 11.8 × 11.7 Å in the plane. It repeats 20 Å of In₀.₅Ga₀.₅As and 12 Å of amorphous Al₂O₃, with no vacuum. The cell is a periodic stack of 20 Å of In₀.₅Ga₀.₅As(001), at its own r²SCAN lattice in the plane, and 12 Å of amorphous Al₂O₃, of about 3.2 g/cm³. The alloy is ordered, with In and Ga in alternate planes that are normal to the interface. The channel's two faces have 13 As–Al and 4 As–H bonds, and 4 As–As between their own atoms. The film has just enough oxygen to close every shell. The learned potentials NEP89 and PET-MAD melted the film and cooled it over about 110 ps, with restraints that kept the faces' chosen bonds, the layers and a small dipole, and kept it from crystallising. It was chosen from several such quenches for a clean gap and a weak field in the channel, in r²SCAN. r²SCAN made and undid 12 defects in it, to let it settle, and relaxed its atoms and its period. A real interface has many local structures, and this is only one model. Its faces' As was allowed to bond to the film's metal but not to O, which sets a large dipole. Seven As atoms there are threefold. In HSE06 the film's bands, and probably its defects' levels with them, lie 1.7 eV lower against the channel than on a cation-terminated (001) face, and the barrier for electrons is 1.1 eV in place of 2.8. Measured barriers are nearer the latter.", "method": "Plane-wave PAW DFT in our DFT code, with waves that fade out about a cutoff of 510 eV and end at 561, the one k-point (¼, ¼, ¼) and 0.01 eV of Gaussian smearing. The meta-GGA r²SCAN and the screened hybrid HSE06 each relaxed all the atoms, at a fixed lattice. The learned potential PET-MAD, which knows no charge, relaxed 112 starts of the bare defect and 50 with the passivant, and proposed their forms. Rough neutral single points, and then the relaxed states' orbitals, suggested which charges could be stable with the Fermi level between about -1.6 and 1.4 eV on HSE06's scale below. No charge past ±4 was tried, nor past ±2 in a cell that differs from the clean one only by an O atom or an added H. r²SCAN relaxed the likeliest forms, and any that were built by rule, with the charge +2, +1 or 0 when bare and +1, 0 or −1 with the passivant. In each charge that the bare defect or the passivated one held, it also relaxed any new form among the lowest two that another learned potential found from those forms and 32 or more distortions. For the bare and the passivated defect that search had two rounds, whose starts and forms are counted together, repeats included. The second had more and other distortions, and handed up to twice as many forms to r²SCAN. HSE06 relaxed the lowest of them, and further starts. Each charge's lowest state was then solved again with a free spin and a search for lower electronic states. A charge counts only if it stays at the defect, and its periodic images are removed by this study's own solution of Komsa and Pasquarello's model for layered dielectrics. The single points are only of the charges that HSE06 holds. So small a cell can't show a shallow level. A layer's band edges are calculated apart, in the same functional on a k-mesh, and lined up by the potential at its inner atoms. They are the bulk material's, and lack a thin layer's confinement, though a monolayer's are those of the lone sheet. A crystal's have r²SCAN's shift from spin–orbit coupling, which nothing else has, and a glass's lie in the tails of its bands. No energy has vibrations or temperature.", "known_errors": "Against 10 measured activation energies of H₂'s reaction with dangling bonds and of the H's loss, with zero-point terms, HSE06 was 0.35 eV off on average (16% of their size). That missed our marks, but beat predicting no change between like cases. The others' mean misses were: HISS 0.36 eV (17%), r²SCAN 0.39 eV (18%). At the Si and Ge of a channel, its barriers counted from H₂ in the gas were on average 0.33 eV too low (21%), and its energies to free an H atom 0.48 eV too high (18%). Some of the measured barriers count from H₂ dissolved in the oxide, which could move that first error by 0.1 eV (6%) either way. Those are all in Si, SiGe, SiC or SiO₂, and no other material's, passivant's or step's energy was checked. r²SCAN's anharmonic X–H stretches were on average 2.6% from 12 measured ones, some of them on free surfaces. That failed our check, as it did no better between like cases than predicting no change. Against 10 measured levels of dangling bonds at Si and SiC under SiO₂, HSE06 was 0.58 eV off on average (28% of the gap). That failed our check, as it did no better between like cases than predicting no change. On Si its +1/0 levels were on average 0.31 eV too low (28%), and its 0/−1 levels 0.13 eV too high (12%). On SiC those of a C adatom over a second-layer C, which may not be the measured centre, were 2.01 eV too high (62%). Against 46 measured levels of main-group defects in bulk crystals, placed in the middle of such stacks' channels, HSE06 gave a value for 43, and was 0.13 eV off on average (7% of the gap). That missed our marks, but beat predicting no change between like cases. Against 24 measured levels of transition metals placed likewise, HSE06 was 0.18 eV off on average (13% of the gap). That passed our check. Against 9 measured levels in insulators, which are less surely assigned, HSE06 gave a value for 7, and was 0.54 eV off on average (8% of the insulator's calculated gap), mostly too low. That missed our marks, but beat predicting no change between like cases. Against 36 measured valence offsets at insulators, HSE06 was 0.73 eV off on average (36% of their size), mostly too low. That missed our marks, but beat predicting no change between like cases. HSE06's isotropic hyperfine couplings were a median of 22% from 9 measured ones. That missed our marks, but beat predicting no change between like cases. This stack's HSE06 barrier for holes from In₀.₅Ga₀.₅As into amorphous Al₂O₃, as a mean over its interfaces, is 1.17 eV (44%) over one laboratory's measurement. This stack's HSE06 barrier for electrons from the valence edge of In₀.₅Ga₀.₅As into amorphous Al₂O₃, as a mean over its interfaces, is 1.76 eV (52%) under the median of 2 laboratories' measurements. A 4×4 k-mesh moved r²SCAN's formation energies of seven defects by up to 0.03 eV (about 1%) in a stack on Si that is 12 Å wide, and a Si vacancy's by 0.18 eV (about 5%) in one of 11 Å. The search for forms had one round unless the method says two, and it can miss a lower one, above all in a glass. After one round, a harder search put some charge over 0.1 eV lower in r²SCAN in 18 of 70 random defects, by 0.55 eV on average (19% of those formation energies) and up to 1.3. After two, a third round did so in 8 of 50 others, by 0.47 eV on average (23% of those formation energies) and up to 1.0. A state with fewer than two unpaired electrons had our DFT code's light search for lower electronic states, and its standard one lowered none of 180 such states. In 139 defects, VASP's r²SCAN levels on the same structures differed by 0.02 eV on average (0.8% of the first layer's HSE06 gap). In 73 cases drawn at random, a wider search from another seed found a passivated form over 0.1 eV lower in r²SCAN for 21, by up to 3.44 eV (74% of its binding energy). In 69 cases, VASP's r²SCAN binding energy on the same structures differed by 0.03 eV on average (0.5%).", "notes": ["Bare: In HSE06 these atoms have left their sites in the clean stack, by up to 2.2 Å: in charge 0, As103. The energies and levels of such a charge include that rearrangement.", "Bare: No vacancy was annealed. An ionic glass can close up around an ionised one, so charge +2 may reach lower forms, which would raise its levels. In two bulk cells of amorphous IGZO, anneals gained 0.5 to 0.9 eV, though much of that may have been the glass's own ageing.", "Bare: Other charges were tried only in r²SCAN, which gave none that HSE06 took up. This cell can't show a shallow level.", "Bare: The defect may have further levels in its own layer's wider gap, since a charge whose orbital lies in the bands of In₀.₅Ga₀.₅As can't be kept on it here.", "With the passivant: The defect may have further levels in its own layer's wider gap, since a charge whose orbital lies in the bands of In₀.₅Ga₀.₅As can't be kept on it here.", "With the passivant: At a level outside the gap of In₀.₅Ga₀.₅As, one of the two charges would in time give its carrier to those bands. It stays at the defect here, since this thin cell's gap is wider or its own atoms hold it."], "conventions": "Edges, levels and orbitals count from each functional's own valence edge of In₀.₅Ga₀.₅As, where that layer comes nearest to the bare defect. A built-in field makes that edge vary with depth, which moves any energy that changes the charge. A binding energy is what it takes to remove the passivant, and a reaction energy is negative where passivation gives energy off. An energy at an edge or at mid-gap has the Fermi level there in In₀.₅Ga₀.₅As, and each defect in its lowest held charge. Atoms keep their numbers in the clean stack, added ones follow those, and z runs across the layers. Each near atom is at its periodic image nearest the defect, so a bond may cross the cell's edge. An IAO charge is an atom's charge in our DFT code's intrinsic atomic orbitals.", "band_edges_eV": {"HSE06": {"In₀.₅Ga₀.₅As": {"valence": 0.0, "conduction": 0.52}, "amorphous Al₂O₃": {"valence": -4.03, "conduction": 1.41}}, "HISS": {"In₀.₅Ga₀.₅As": {"valence": 0.0, "conduction": 0.84}, "amorphous Al₂O₃": {"valence": -4.64, "conduction": 1.87}}, "TASK": {"In₀.₅Ga₀.₅As": {"valence": 0.0, "conduction": 0.83}, "amorphous Al₂O₃": {"valence": -3.74, "conduction": 2.38}}, "r²SCAN": {"In₀.₅Ga₀.₅As": {"valence": 0.0, "conduction": 0.19}, "amorphous Al₂O₃": {"valence": -3.37, "conduction": 1.0}}, "G₀W₀ from HSE06, in the bulk crystal, on HSE06's scale, with no like correction to the defect's levels": {"known_error": "G₀W₀'s edges aren't shown to be better than the hybrids'. It has no vertex terms or vibrations, its gap of Si is 1.41 eV, or 26% over the 1.12 measured at room temperature, and a start from r²SCAN made seven crystals' gaps 6 to 15% narrower.", "In₀.₅Ga₀.₅As": {"valence": -0.53, "conduction": 0.14}}}, "binding_energy_eV": {"against a free N atom": {"with both in charge 0": {"HSE06": 5.18, "HISS": 5.01, "r²SCAN": 5.39}, "at the valence edge": {"HSE06": 5.77, "HISS": 5.63, "r²SCAN": 5.97}, "at mid-gap": {"HSE06": 6.03, "HISS": 6.05, "r²SCAN": 6.06}, "at the conduction edge": {"HSE06": 6.29, "HISS": 6.46, "r²SCAN": 6.16}}}, "reaction_energy_at_mid-gap_eV": {"exchanging atoms with N₂ molecules": {"HSE06": -1.13, "HISS": -1.36, "r²SCAN": -1.28}, "from NH₃, giving off 3/2 H₂": {"HSE06": -0.02, "HISS": -0.13, "r²SCAN": -0.29}}, "effect on the gap of In₀.₅Ga₀.₅As": {"bare, it is neutral across the gap; with the passivant, it has the charge −1 across the gap, as a fixed charge or an ionised acceptor": ["HSE06", "HISS", "TASK", "r²SCAN"]}, "lowest_held_charges_as_the_Fermi_level_rises_through_that_gap": {"bare": {"HSE06": ["0"], "HISS": ["0"], "TASK": ["0"], "r²SCAN": ["0"]}, "passivated": {"HSE06": ["−1"], "HISS": ["−1"], "TASK": ["−1"], "r²SCAN": ["−1"]}}, "charge_transition_levels_eV": {"bare": "No deep level was found.", "passivated": {"+1/0, which are never the lowest together in HSE06": {"HSE06": 0.04, "HISS": 0.12, "TASK": -0.17, "r²SCAN": -0.22}, "+1/−1": {"HSE06": -0.27, "HISS": -0.25, "TASK": -0.29, "r²SCAN": -0.4}, "0/−1, which are never the lowest together in HSE06": {"HSE06": -0.59, "HISS": -0.61, "TASK": -0.41, "r²SCAN": -0.57}}}, "agreement_of_the_functionals": {"spread_of_the_binding_energy_at_mid-gap": "0.03 eV, or 0% of HSE06's binding energy", "all_give_the_reaction_with_the_elements_one_sign": true}, "bare_at_mid-gap_in_HSE06": [{"charge": "0", "net_spin_moment_mu_B": 0, "atoms": [{"atom": "Al180", "bonds_angstrom": {"O151": 1.786, "O128": 1.789, "O154": 1.843, "As103": 2.432}, "bond_angles_degrees": [93.4, 107.8, 108.1, 111.7, 114.8, 118.3], "iao_charge": 1.15, "iao_charge_in_the_clean_stack": 1.36}, {"atom": "Al114", "bonds_angstrom": {"O191": 1.704, "O132": 1.846, "As103": 2.434, "As102": 2.517}, "bond_angles_degrees": [103.4, 104.7, 106.4, 107.5, 110.7, 123.2], "iao_charge": 0.93, "iao_charge_in_the_clean_stack": 1.11}, {"atom": "Al171", "bonds_angstrom": {"O145": 1.783, "O151": 1.87, "As103": 2.394, "As100": 2.421}, "bond_angles_degrees": [92.5, 95.8, 100.4, 110.5, 125.2, 128.8], "iao_charge": 0.8, "iao_charge_in_the_clean_stack": 1.11}, {"atom": "Ga96", "bonds_angstrom": {"As88": 2.402, "As104": 2.41, "As87": 2.452}, "bond_angles_degrees": [112.2, 118.9, 127.6], "iao_charge": 0.18, "iao_charge_in_the_clean_stack": 0.07}, {"atom": "As103", "bonds_angstrom": {"Al171": 2.394, "Al180": 2.432, "Al114": 2.434, "In95": 2.625}, "bond_angles_degrees": [71.5, 101.7, 109.3, 109.4, 113.0, 133.4], "iao_charge": -0.45, "iao_charge_in_the_clean_stack": -0.18}, {"atom": "As100", "bonds_angstrom": {"Al171": 2.421, "Ga92": 2.447, "In93": 2.621}, "bond_angles_degrees": [97.1, 106.0, 121.1], "iao_charge": -0.34, "iao_charge_in_the_clean_stack": -0.14}, {"atom": "O191", "bonds_angstrom": {"Al210": 1.692, "Al114": 1.704}, "bond_angles_degrees": [137.4], "iao_charge": -0.95, "iao_charge_in_the_clean_stack": -0.89}], "distances_across_the_defect_angstrom": {"Al180–Al171": 2.82, "Al180–Al114": 3.77, "Al114–Al171": 4.03}, "new_bonds_angstrom": {"As100–Al171": 2.42, "As103–Al114": 2.43, "As103–Al180": 2.43, "Al119–O228": 2.27, "O137–Al138": 2.16}, "broken_bonds_angstrom": {"Ga96–As103": 4.53, "As100–As103": 4.34, "Al171–O191": 3.95}, "largest_move_of_a_host_atom_angstrom": {"within 5 Å": 2.17, "beyond": 0.57}, "included_correction_for_periodic_images_eV": -0.02}], "passivated_in_HSE06": [{"charge": "+1", "net_spin_moment_mu_B": 0, "atoms": [{"atom": "N248", "bonds_angstrom": {"Al180": 1.886, "Al171": 1.893, "Al114": 1.901, "As103": 2.048}, "bond_angles_degrees": [85.1, 89.3, 91.7, 113.9, 118.6, 127.3], "iao_charge": -1.01}, {"atom": "Ga96", "bonds_angstrom": {"As88": 2.435, "As87": 2.469, "As104": 2.473}, "bond_angles_degrees": [109.2, 111.9, 128.1], "iao_charge": 0.11, "iao_charge_in_the_clean_stack": 0.07}, {"atom": "As103", "bonds_angstrom": {"N248": 2.048, "As100": 2.624, "In95": 2.661}, "bond_angles_degrees": [94.9, 106.3, 107.1], "iao_charge": 0.17, "iao_charge_in_the_clean_stack": -0.18}], "new_bonds_angstrom": {"As103–N248": 2.05, "Al114–N248": 1.9, "Al171–N248": 1.89, "Al180–N248": 1.89}, "broken_bonds_angstrom": {"Ga96–As103": 3.13}, "largest_move_of_a_host_atom_angstrom": {"within 5 Å": 0.72, "beyond": 0.49}, "included_correction_for_periodic_images_eV": 0.03}, {"charge": "0", "net_spin_moment_mu_B": 1, "atoms": [{"atom": "N248", "bonds_angstrom": {"Al180": 1.802, "Al114": 1.804, "Al171": 1.883}, "bond_angles_degrees": [91.6, 92.9, 127.7], "iao_charge": -1.1}, {"atom": "As103", "bonds_angstrom": {"As100": 2.511, "Al171": 2.57, "In95": 2.667, "Ga96": 2.789}, "bond_angles_degrees": [87.9, 106.8, 107.9, 109.8, 116.8, 123.3], "iao_charge": -0.04, "iao_charge_in_the_clean_stack": -0.18}], "new_bonds_angstrom": {"Al114–N248": 1.8, "Al171–N248": 1.88, "Al180–N248": 1.8}, "largest_move_of_a_host_atom_angstrom": {"within 5 Å": 0.17, "beyond": 0.12}, "hirshfeld_spins": {"As103": 0.37, "N248": 0.21}, "hyperfine_couplings_MHz": [{"atom": "As103", "isotope": "As-75", "isotropic": -20.7, "principal_values": [-173.8, -170.7, 282.3]}, {"atom": "As100", "isotope": "As-75", "isotropic": 58.2, "principal_values": [29.6, 46.7, 98.3]}, {"atom": "As87", "isotope": "As-75", "isotropic": 41.3, "principal_values": [23.1, 25.4, 75.4]}, {"atom": "N248", "isotope": "N-14", "isotropic": 45.5, "principal_values": [34.3, 34.8, 67.4]}], "localised_orbitals": [{"eV": 0.3, "spin": "down", "filling": 0.0, "share_on_the_near_atoms": 0.61, "largest_shares": {"As103": 0.3, "N248": 0.17, "As100": 0.05, "Al171": 0.05}}], "included_correction_for_periodic_images_eV": 0.0}, {"charge": "−1", "net_spin_moment_mu_B": 0, "atoms": [{"atom": "N248", "bonds_angstrom": {"Al171": 1.839, "Al180": 1.862, "Al114": 1.863, "Al157": 2.043}, "bond_angles_degrees": [83.3, 89.0, 90.9, 117.7, 128.3, 149.9], "iao_charge": -1.12}, {"atom": "Al123", "bonds_angstrom": {"O219": 1.755, "O212": 1.76, "O226": 1.768, "O203": 1.812}, "bond_angles_degrees": [94.0, 103.2, 104.3, 111.5, 119.7, 123.2], "iao_charge": 1.36, "iao_charge_in_the_clean_stack": 1.33}, {"atom": "O204", "bonds_angstrom": {"Al213": 1.844, "Al138": 1.869, "Al109": 1.908, "Al216": 2.228}, "bond_angles_degrees": [86.1, 89.2, 95.3, 103.4, 141.9, 156.5], "iao_charge": -0.89, "iao_charge_in_the_clean_stack": -0.89}, {"atom": "O137", "bonds_angstrom": {"Al178": 1.755, "Al192": 1.811, "Al138": 2.003}, "bond_angles_degrees": [90.9, 107.6, 157.9], "iao_charge": -0.91, "iao_charge_in_the_clean_stack": -0.89}, {"atom": "Al157", "bonds_angstrom": {"O132": 1.743, "O168": 1.837, "O154": 1.907, "O125": 1.994, "N248": 2.043}, "iao_charge": 1.27, "iao_charge_in_the_clean_stack": 1.31}, {"atom": "O139", "bonds_angstrom": {"Al189": 1.719, "Al223": 1.77, "Al158": 2.052}, "bond_angles_degrees": [86.2, 90.1, 136.7], "iao_charge": -0.92, "iao_charge_in_the_clean_stack": -0.89}, {"atom": "Al155", "bonds_angstrom": {"O243": 1.737, "O226": 1.765, "O174": 1.767, "O164": 1.809}, "bond_angles_degrees": [87.8, 104.7, 110.6, 111.3, 116.6, 121.0], "iao_charge": 1.39, "iao_charge_in_the_clean_stack": 1.34}, {"atom": "Al171", "bonds_angstrom": {"O145": 1.768, "N248": 1.839, "O151": 1.849, "As103": 2.42}, "bond_angles_degrees": [86.0, 99.8, 101.7, 108.7, 127.4, 137.1], "iao_charge": 1.05, "iao_charge_in_the_clean_stack": 1.11}], "new_bonds_angstrom": {"Al114–N248": 1.86, "O125–Al192": 2.23, "O137–Al138": 2.0, "O139–Al158": 2.05, "Al157–N248": 2.04, "Al171–N248": 1.84, "Al180–N248": 1.86, "O204–Al216": 2.23}, "broken_bonds_angstrom": {"Al123–O204": 2.51, "O137–Al157": 2.75, "O139–Al155": 3.17, "Al171–O191": 3.25}, "largest_move_of_a_host_atom_angstrom": {"within 5 Å": 1.05, "beyond": 0.68}, "included_correction_for_periodic_images_eV": 0.06, "near_atoms_angstrom": {"N248": [0.38, 0.23, 0.92], "Al171": [-0.24, 1.86, 0.35], "Al180": [-1.34, -0.21, 1.48], "Al114": [2.07, -0.31, 0.33], "O151": [-1.67, 1.56, 1.49], "As103": [-0.28, 1.87, -2.07], "Al157": [1.13, -0.27, 2.76], "O132": [2.15, -1.36, 1.86], "O154": [-0.61, -1.01, 2.97], "O191": [2.93, 1.18, 0.52], "O128": [-2.96, -0.86, 1.03], "In95": [-1.3, -0.37, -3.06], "O148": [-0.7, -3.3, 1.18], "O145": [0.11, 3.56, 0.66], "As98": [-2.24, -2.53, -1.84], "As102": [3.22, -1.64, -1.45], "O168": [2.28, 1.08, 3.23], "Al213": [-0.58, -2.82, 2.95], "Al158": [2.64, -3.0, 2.4], "O243": [2.32, 3.61, 2.28], "O219": [1.04, -3.63, 3.08], "O125": [1.53, -0.96, 4.59], "O137": [0.04, 0.89, 4.99], "Al138": [-0.2, -1.08, 5.26], "Al192": [1.82, 1.22, 4.97], "O204": [-0.69, -2.83, 4.79], "Al178": [-1.66, 1.17, 5.31], "Al223": [3.62, -4.96, 0.81], "O164": [2.1, 3.03, 5.02], "Al155": [2.8, 4.2, 3.84], "Al123": [0.78, -4.81, 4.36], "O139": [3.66, -4.77, 2.57], "Al109": [-2.15, -4.05, 4.87], "O212": [-0.9, -5.29, 4.17], "Al189": [4.65, -3.97, 3.72], "O226": [1.64, 5.39, 4.44], "O203": [1.16, -4.37, 6.08], "Al216": [-0.21, -3.48, 6.86], "O174": [4.46, 4.72, 4.14]}}], "higher_forms_with_the_passivant": {"charge +1": {"HSE06": [{"eV_higher": 0.13, "net_spin_moment_mu_B": 0, "new_bonds_angstrom": {"As100–Al171": 2.48, "As103–N248": 2.05, "Al114–N248": 1.95, "Al119–O228": 2.12, "Al171–N248": 1.89, "Al180–N248": 1.96}, "broken_bonds_angstrom": {"Ga96–As103": 2.99, "Al171–O191": 3.42}}], "r²SCAN": [{"eV_higher": 0.17, "net_spin_moment_mu_B": 0, "new_bonds_angstrom": {"As100–Al171": 2.49, "As103–N248": 2.07, "Al114–N248": 1.94, "Al119–O228": 2.12, "Al171–N248": 1.89, "Al180–N248": 1.96}, "broken_bonds_angstrom": {"Ga96–As103": 2.96, "Al171–O191": 3.41}}]}, "charge 0": {"HSE06": [{"eV_higher": 0.1, "net_spin_moment_mu_B": 1, "new_bonds_angstrom": {"Al114–N248": 1.82, "Al119–O228": 2.22, "Al171–N248": 1.82, "Al180–N248": 1.82}, "broken_bonds_angstrom": {"Al171–O191": 3.18}}], "r²SCAN": [{"eV_higher": 0.11, "net_spin_moment_mu_B": 1, "new_bonds_angstrom": {"Al114–N248": 1.81, "Al119–O228": 2.26, "Al171–N248": 1.82, "Al180–N248": 1.82}, "broken_bonds_angstrom": {"Al171–O191": 3.12}}]}, "charge −1": {"r²SCAN": [{"eV_higher": 0.3, "net_spin_moment_mu_B": 0, "new_bonds_angstrom": {"Al114–N248": 1.78, "Al171–N248": 1.89, "Al180–N248": 1.78}}]}}, "run_times": ["r²SCAN relaxation in our DFT code, 16 runs (246 to 247 atoms): 140 to 942 s each on 16 vCPUs (AMD EPYC).", "search of the defect's forms with the learned potential PET-MAD, 4 runs (246 to 247 atoms): 146 to 944 s each on 16 vCPUs (AMD EPYC, Intel Xeon).", "r²SCAN single point with a search for lower states in our DFT code, 2 runs (246 to 247 atoms): 108 to 140 s each on 32 vCPUs (AMD EPYC).", "r²SCAN rough single points on the proposed forms in our DFT code, 12 runs (246 to 247 atoms): 31 to 313 s each on 16 vCPUs (AMD EPYC, AMD EPYC 9755, Intel Xeon).", "relaxations with a learned potential, and not DFT, 8 runs (246 to 247 atoms): 6 to 19 s each on one shared H100.", "HSE06 relaxation in our DFT code, 2 runs (246 to 247 atoms): 280 to 466 s each on 32 vCPUs (AMD EPYC, Intel Xeon).", "HSE06 single point with a search for lower states in our DFT code (247 atoms): 54 s on one H200.", "HSE06 single point with a search for lower states in our DFT code (246 atoms): 1,334 s on 60 vCPUs (Intel Xeon).", "HISS single point with a search for lower states in our DFT code, 2 runs (246 to 247 atoms): 81 to 82 s each on one H200.", "TASK single point with a search for lower states in our DFT code, 2 runs (246 to 247 atoms): 102 to 144 s each on 32 vCPUs (AMD EPYC).", "r²SCAN relaxation in our DFT code, 15 runs (247 atoms): 17 to 41 s each on one H100.", "r²SCAN single point with a search for lower states in our DFT code, 3 runs (247 atoms): 15 to 20 s each on one H100.", "HSE06 relaxation in our DFT code, 5 runs (247 atoms): 21 to 41 s each on one H100.", "HSE06 single point with a search for lower states in our DFT code, 3 runs (247 atoms): 57 to 72 s each on one H100.", "HISS single point with a search for lower states in our DFT code, 3 runs (247 atoms): 80 to 83 s each on one H100.", "TASK single point with a search for lower states in our DFT code, 3 runs (247 atoms): 16 to 24 s each on one H100."]}